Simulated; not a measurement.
{"formula": "BaLaF5", "space_group": "C2/c", "property": "band gap under pressure", "method": {"name": "r²SCAN, from cells of slightly less and more volume with the shape and atoms relaxed, at 0 K", "program": "dft", "known_error": "In our tests of r²SCAN on nine mostly stiff crystals without moments, the gap's dE/d ln V was on average 1.0 eV from the measured one and its dE/dP 7 meV per GPa, though a soft crystal's error per GPa can be many times that."}, "notes": ["The remaining notes are on the crystal's structure and ground state.", "The gap of a halide in r²SCAN is typically 25 to 35% too narrow, by our tests."], "caution": "Some of these results are doubtful; see the notes after them.", "structure": {"cell": {"a": 4.532, "b": 16.768, "c": 6.095, "beta": 92.68}, "sites": [["Ba", "4e", 0, 0.1775, 0.25], ["La", "4e", 0, 0.4241, 0.25], ["F", "4e", 0, 0.8734, 0.25], ["F", "8f", 0.0091, 0.3107, 0.0009], ["F", "8f", 0.2341, 0.4604, 0.6021]], "relaxed_in": "r²SCAN", "starting_structure": "a calculated one, made by putting other elements into a structure from the Materials Project or the Crystallography Open Database and relaxing it with the learned potential PET-OMat"}, "values": {"gap_slope_with_pressure_meV_per_GPa": 33.8, "gap_slope_with_log_volume_eV": -2.16, "least_direct_gap_slope_with_log_volume_eV": null, "hydrostatic_bulk_modulus_GPa": 64.0}, "ground_state": {"method": "r²SCAN", "program": "dft", "energy_above_hull_meV_per_atom": 30, "band_gap_eV": 7.49, "magnetic_order": "none"}, "notes_on_the_results": {"notes": ["With 2% less and more volume (steps of 0.02 in ln V), and the shape and atoms relaxed, the pressure changes by +1.34 and −1.22 GPa, which is a bulk modulus of 64.0 GPa. Each 1% of volume changes a by 0.28%, b by 0.29% and c by 0.45%, and the angles too.", "The r²SCAN gap changes by +43 meV when squeezed and by −44 meV when stretched, so dE/d ln V is −2.16 eV and dE/dP is 33.8 meV per GPa.", "The least direct gap changes by +36 meV when squeezed and by −44 meV when stretched. Those make no single slope. The squeezed side alone gives a dE/d ln V of −1.82 eV and the stretched side −2.22, and neither counts as a result."]}, "run_times": {"this_property": ["r²SCAN relaxation in a fixed cell, 7 runs (14 atoms, 162 k-points): from 11 s (1 step) to 27 s (5 steps) on 16 vCPUs (Intel Xeon), summing to 2.4 min.", "r²SCAN single point with band energies, 3 runs (14 atoms, 40 k-points, bands at 49 k-points): 33 to 34 s each on 4 vCPUs (Intel Xeon), summing to 1.7 min.", "Together these used 45 vCPU-minutes."]}}